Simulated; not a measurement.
{"formula": "TiV3N4", "space_group": "Pm-3m", "property": "dilute substitutional solute", "of": {"solute": "O", "on_the_site_of": "N"}, "method": {"name": "r²SCAN supercell, relaxed in a fixed cell and corrected for its strain", "program": "dft", "known_error": "In pure non-magnetic metals, plain r²SCAN missed 22 measured heats of solution by 0.13 eV on average and up to 0.5, 32 changes of volume by 0.6 Å³ and up to 3.8, with transition metals' the worst, and 18 bindings with a vacancy by 0.07 eV and up to 0.2, and all three heats at saturation were 0.3 to 0.7 eV too high; no compound was checked; no magnet was checked in this functional."}, "notes": ["One atom of O took the place of one of N in an antiferromagnetic supercell of 96 atoms that repeats every 10.2 Å, and the atoms were relaxed in the fixed cell. Each of two unlike sites was calculated.", "No site between the atoms was calculated. Each relaxation kept its starting symmetry, so a lower form with less would have been missed. Zero-point motion and the entropy of vibrations are left out.", "An element's sites are numbered in the order in which the structure lists them.", "The remaining notes are on the crystal's structure and ground state.", "r²SCAN can give a metal moments that are too large, or that the real one lacks, and can choose the wrong order."], "caution": "The crystal's structure or ground state is in some doubt; see the notes after the results.", "values": {"heat_of_solution_from_its_element_eV": null, "heat_of_solution_at_saturation_eV": null, "change_of_volume_Å3_per_solute_atom": null}, "structure": {"cell": {"a": 4.18}, "sites": [["Ti", "1a", 0, 0, 0], ["V", "3c", 0, 0.5, 0.5], ["N", "1b", 0.5, 0.5, 0.5], ["N", "3d", 0.5, 0, 0]], "relaxed_in": "r²SCAN", "starting_structure": "an ordered model of a disordered alloy, made by putting other elements into a structure from the Materials Project or the Crystallography Open Database and relaxing it with the learned potential PET-OMat"}, "ground_state": {"method": "r²SCAN", "program": "dft", "energy_above_hull_meV_per_atom": 70, "magnetic_order": "antiferromagnetic"}, "notes_on_the_results": {"notes": ["With the O on N2, a check fails. The crystal itself has a lower form, into which the defect lets it relax. With the atom put back, the supercell of 96 atoms relaxes to 2 meV per atom under the crystal, or 0.20 eV in all. There V has moved furthest, by 0.11 Å, and to within 0.1 Å the space group is P-1. In a metal, so small a gain may come from the sampling of k-points. So the numbers below are only as calculated, and none counts as a value.", "Its heat of solution on N1 is −4.35 eV, counted from O₂ molecules, so dissolving it gives off heat. That is for the growth of the host that favours the solute most, with a chemical potential, counted from the element at 0 K, of −2.14 eV for N, in equilibrium with solid TiN from the Materials Project and solid V₂N from the Materials Project. It would be −4.14 eV on N2. At saturation the heat on N1 is −0.15 eV, with chemical potentials, counted from the elements at 0 K, of −4.20 eV for O and −2.14 eV for N, in equilibrium with solid V₂N from the Materials Project and solid TiVO₃ from the Materials Project. With little or no cost even then, it may dissolve far beyond the dilute limit, or form a compound that isn't listed. The other elements' sites weren't calculated, and may be cheaper. The host lies 70 meV per atom above its competing phases, which set the chemical potentials. Its own atoms' are on average that much higher, and one element's may be several times that, which would shift the heats.", "Relaxing moves the nearest atoms: 6 V by 0.10 Å outwards on average. By the cell's stress and the host's bulk modulus, each atom of O would swell the crystal by 1.8 Å³, or 20% of a mean atom's volume. The O has next to no moment.", "The remaining notes are on the crystal's structure and ground state.", "In its magnetic order, a distortion strains the crystal by up to 0.5%, which is averaged out in the structure that is given."]}, "run_times": {"this_property": ["Choice of a supercell: 2 s on 16 vCPUs (AMD EPYC).", "r²SCAN single point, 3 runs (16 atoms, 1,080 k-points, spin-polarised): 46 to 63 s each on 16 vCPUs (AMD EPYC), summing to 2.8 min.", "r²SCAN single point, 4 runs (96 atoms, 180 k-points, spin-polarised): 9.6 to 12 min each on 32 vCPUs (AMD EPYC), summing to 42 min.", "r²SCAN relaxation in a fixed cell, 4 runs (96 atoms, 3×3×3 k-mesh, spin-polarised): from 6.0 min (7 steps) to 13 min (12 steps) on 16 vCPUs (AMD EPYC), summing to 37 min.", "Together these used 33 vCPU-hours.", "Its runs, timed or not, include those on the perfect crystal, but not any shared ones behind its elements' energies and its competing phases."]}}